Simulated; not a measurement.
{"formula": "C12H15NO5", "space_group": "P2_1", "property": "orbital make-up of the electronic states", "method": {"name": "r²SCAN+rVV10, with Löwdin's projections of the states", "program": "our DFT code", "known_error": "In our tests on 61 crystals, our DFT code and VASP agreed within 0.05 eV on a centre and 1 point on a share nine times in ten, but another choice of orbitals often changes a share by 10 to 60% of itself, and typically moves a centre by 0.1 eV, or by 0.3 for an early metal's d and 0.7 for a metal's p."}, "notes": ["Our DFT code projects the states on free atoms' orbitals, made orthogonal by Löwdin's method, and our own script averages over energy, so counts and shares are approximate.", "A shell's centre is the mean energy of the middle 80% of its filled states, over all its element's atoms, and its marks are the means around their 10% and 90% points. Its count includes its share of the bonds, so a formally empty shell has one too.", "Energies are from the valence-band top, and states are counted down to −12 eV. A shell may have gaps between its marks, so its centre is a mean and needn't be a level. Weight in a distant band can pull a mark far out, and the centre too.", "The shares of the highest filled and the lowest empty state are means over any states that are degenerate with them. Those within 0.3 eV can differ, since a flatter band nearby can outweigh that state.", "The rest of the states lies in shells that aren't named, such as most elements' outer s, or in no orbital, as between the atoms.", "The remaining notes are on the crystal's structure and ground state.", "In a crystal of molecules, the gap in r²SCAN+rVV10 was typically 35 to 45% narrower than by G₀W₀ in our tests."], "caution": "Some of these results are doubtful; see the notes after them.", "structure": {"cell": {"a": 7.05, "b": 6.796, "c": 11.498, "beta": 98.88}, "sites": [["C", "2a", 0.0809, 0.0004, 0.1474], ["C", "2a", 0.1057, 0, 0.9551], ["C", "2a", 0.1088, 0.0043, 0.2784], ["C", "2a", 0.0887, 0.491, 0.033], ["C", "2a", 0.2115, 0.0066, 0.0678], ["C", "2a", 0.1857, 0.1717, 0.5941], ["C", "2a", 0.2187, 0.4257, 0.7294], ["C", "2a", 0.2532, 0.9611, 0.5994], ["C", "2a", 0.2476, 0.493, 0.1247], ["C", "2a", 0.2703, 0.4714, 0.8597], ["C", "2a", 0.3277, 0.3188, 0.5528], ["C", "2a", 0.3842, 0.4504, 0.6608], ["H", "2a", 0.0464, 0.1823, 0.5374], ["H", "2a", 0.1595, 0.009, 0.8723], ["H", "2a", 0.1651, 0.8617, 0.3136], ["H", "2a", 0.1552, 0.8701, 0.6413], ["H", "2a", 0.2106, 0.1194, 0.3128], ["H", "2a", 0.2044, 0.4923, 0.2134], ["H", "2a", 0.2509, 0.9052, 0.5101], ["H", "2a", 0.3647, 0.0198, 0.0898], ["H", "2a", 0.3435, 0.4505, 0.4069], ["H", "2a", 0.3487, 0.611, 0.8702], ["H", "2a", 0.3612, 0.3551, 0.9035], ["H", "2a", 0.4106, 0.6029, 0.639], ["H", "2a", 0.4569, 0.9717, 0.7429], ["H", "2a", 0.4537, 0.2403, 0.5316], ["H", "2a", 0.4882, 0.8905, 0.2845], ["O", "2a", 0.0645, 0.5489, 0.6784], ["O", "2a", 0.1668, 0.2266, 0.7136], ["O", "2a", 0.2394, 0.4226, 0.4517], ["O", "2a", 0.4201, 0.4962, 0.1139], ["O", "2a", 0.4458, 0.9413, 0.6582], ["N", "2a", 0.0982, 0.4886, 0.9136]], "relaxed_in": "r²SCAN+rVV10", "starting_structure": "a measured one from the Crystallography Open Database"}, "values": {"filled_shells": {"C 2p": {"electrons_per_atom": 2.6, "centre_eV": -5.47, "lower_mark_eV": -9.3, "upper_mark_eV": -1.4}, "H 1s": {"electrons_per_atom": 0.7, "centre_eV": -5.86, "lower_mark_eV": -10.0, "upper_mark_eV": -2.1}, "O 2p": {"electrons_per_atom": 4.6, "centre_eV": -3.96, "lower_mark_eV": -8.5, "upper_mark_eV": -1.0}, "N 2p": {"electrons_per_atom": 3.2, "centre_eV": -5.94, "lower_mark_eV": -10.4, "upper_mark_eV": -1.0}}, "shares_within_0.3_eV_of_the_valence_band_top_percent": {"C 2p": 84, "O 2p": 11, "H 1s": 4, "the rest": 1}, "shares_within_0.3_eV_of_the_conduction_band_bottom_percent": {"C 2p": 66, "O 2p": 21, "N 2p": 7, "H 1s": 2, "the rest": 4}, "shares_of_the_highest_filled_state_percent": {"C 2p": 84, "O 2p": 10, "H 1s": 4, "N 2p": 1, "the rest": 1}, "shares_of_the_lowest_empty_state_percent": {"C 2p": 66, "O 2p": 23, "N 2p": 6, "H 1s": 1, "the rest": 4}}, "ground_state": {"method": "r²SCAN+rVV10", "program": "our DFT code", "energy_above_hull_meV_per_atom": 228, "magnetic_order": "none"}, "notes_on_the_results": {"notes": ["What a shell has below the lowest energy that is counted, as in the 2s bands of N, O and F, is left out, so its count can be short. That limit may run through a band here, so the marks and centres of N 2p may depend on it.", "The remaining notes are on the crystal's structure and ground state.", "Its volume ends 6% smaller than in the measured structure from which it began. The calculation leaves out thermal and zero-point expansion."]}, "run_times": {"this_property": ["Our DFT code, r²SCAN+rVV10 single point with density of states (66 atoms, 48 k-points, 320-point k-mesh for the density of states): 2.4 min on 16 vCPUs (AMD EPYC)."]}}